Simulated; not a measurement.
{"material": "amorphous Al₆₀Zr₃₃Si₇ oxynitride with 40% N", "family": "amorphous high-κ oxides", "design": {"base": "Al", "second": "Zr", "second_percent": 33, "third": "Si", "third_percent": 7, "fourth": null, "fourth_percent": 0, "nitrogen": 40}, "nominal_atomic_percent": {"Al": 24.83, "N": 23.45, "O": 35.17, "Si": 2.9, "Zr": 13.66}, "method": "One cell of this glass, which learned potentials quenched from the melt and DFT then relaxed. One cell's values scatter about the glass's. Springs kept the hot anions from pairing. So fast a quench leaves more disorder than a real glass has, and the composition may really crystallise or unmix. VASP then calculated the cells in r²SCAN+rVV10 at one k-point, without spin. A cell counts as relaxed if no force is over 0.15 eV/Å. A learned potential proposes how the ions follow a strain or a field, and directions in which it slides are pinned. That can leave one cell's modulus a fifth too high. The moduli are Voigt's averages, an upper bound. Neighbours are counted within 1.32 times the cation's usual distance to its three nearest anions, and their means are over the cations. The mean bond length averages each kind of bond's median. The formation energy is from the elements' crystals and molecules, whose runs had their own cutoff and k-meshes, with no correction. The electrons' responses are plain r²SCAN's. The spectrum is of independent electrons on a finer mesh, with the empty bands raised by HSE06's shift. Tauc's line is fitted where α is 30,000 to 200,000 per cm, and no gap is given where it ends well below the cells' lowest transitions. The index is at 633 nm, from ε∞ in a finite field, with that spectrum's dispersion.", "check_against_measurements": {"summary": "Against measurements on dense films and bulk glasses of oxides and oxynitrides, this method's mean error, and its root-mean-square error in a change, were: density 1% low and 5% (45 cases); Young's modulus 18% low and 21% (29 cases); index 1% high and 3% (34 cases); dielectric constant κ 3% low and 37% (76 cases); Tauc gap 13% low and 23% (31 cases, and 1 with no value). Over amorphous materials of all sorts, they were 1% high and 2% for 50 bond lengths, and 1% high and 13% for 53 coordination numbers. No formation energy or thermal conductivity was compared.", "properties": {"density": {"bar": "met", "least_change_taken_as_resolved": "12%"}, "Young's modulus": {"bar": "missed, with an error in a change of 21% (23% among films), against a bar of 11% and 64% for predicting no change", "least_change_taken_as_resolved": "26%"}, "refractive index": {"bar": "missed, with an error in a change of 4.1% among films, against a bar of 3.5% and 19% for predicting no change", "least_change_taken_as_resolved": "7%"}, "dielectric constant κ": {"bar": "missed, with an error in a change of 37% (45% among films), against a bar of 15% and 90% for predicting no change", "least_change_taken_as_resolved": "57%"}, "Tauc gap": {"bar": "missed, with an error in a change of 23%, against a bar of 9% and 39% for predicting no change", "least_change_taken_as_resolved": "26%"}, "mean bond length": {"bar": "missed, with an error in a change of 2.7% among films, against a bar of 2% and 22% for predicting no change", "least_change_taken_as_resolved": "4%"}, "mean coordination number": {"bar": "missed, with an error in a change of 13% (15% among films), against a bar of 10% and 69% for predicting no change", "least_change_taken_as_resolved": "17%"}}}, "known_limit": "In the comparison with measurements, five of nine films with much La or Zr had a calculated κ of 1.6 to 1.8 times the measured one, though two of LaLuO₃ had a third too little. So a rise in κ that comes from adding either may not be real.", "atoms_in_the_cell": {"Al": 23, "N": 23, "O": 34, "Si": 3, "Zr": 14}, "density_g_per_cm3": 3.971, "youngs_modulus_gpa": 142.521, "mean_coordination": 4.875, "mean_bond_length_angstrom": 1.974, "formation_energy_ev_per_atom": -2.467, "bulk_modulus_gpa": 103.562, "shear_modulus_gpa": 56.082, "failures": [], "structure_from_the_learned_potential": {"cubic_cell_side_angstrom": 10.619, "positions_angstrom": {"Al": [[8.782, 2.144, 3.279], [4.309, 7.119, 6.33], [7.703, 8.47, 0.491], [2.895, 6.973, 1.918], [0.42, 0.53, 4.552], [5.387, 4.859, 7.193], [6.411, 3.177, 5.193], [0.013, 8.345, 2.234], [5.881, 6.643, 1.869], [5.728, 1.34, 7.742], [3.444, 4.735, 1.023], [8.621, 4.502, 1.898], [7.008, 5.973, 4.661], [4.064, 5.17, 4.326], [9.178, 4.693, 4.667], [2.679, 4.468, 8.001], [9.595, 8.115, 8.553], [5.378, 9.77, 0.934], [0.089, 0.688, 1.575], [1.039, 3.415, 2.513], [6.092, 8.947, 3.909], [5.2, 3.466, 9.585], [8.242, 0.456, 5.573]], "N": [[6.963, 5.304, 1.114], [1.036, 9.727, 1.297], [9.681, 4.864, 0.355], [7.754, 1.98, 4.783], [5.414, 5.774, 5.564], [9.916, 0.75, 3.158], [1.743, 3.988, 0.885], [3.802, 0.213, 0.544], [7.751, 4.429, 5.876], [4.579, 3.336, 0.728], [5.746, 2.993, 6.949], [7.32, 0.576, 7.216], [3.812, 5.853, 7.745], [5.81, 7.95, 0.577], [6.033, 5.015, 8.975], [9.893, 3.766, 3.144], [4.227, 5.689, 2.489], [9.994, 10.399, 5.914], [3.082, 6.344, 0.153], [0.975, 4.849, 8.617], [7.574, 2.536, 1.824], [2.016, 10.534, 8.05], [0.332, 8.299, 4.094]], "O": [[3.037, 8.509, 6.635], [8.335, 7.511, 9.718], [1.172, 1.747, 9.665], [5.472, 7.839, 7.804], [3.117, 8.437, 2.831], [9.686, 1.475, 0.33], [9.927, 2.435, 7.814], [5.056, 3.549, 4.057], [8.336, 8.398, 7.268], [8.759, 6.502, 4.748], [0.473, 7.649, 9.623], [3.509, 3.229, 8.996], [8.165, 3.176, 9.538], [10.46, 7.075, 7.107], [7.532, 4.737, 3.436], [10.161, 9.829, 8.903], [3.351, 8.687, 9.201], [2.098, 10.489, 4.286], [1.081, 6.91, 1.847], [3.017, 6.543, 4.933], [5.916, 1.826, 9.46], [2.002, 3.935, 3.933], [2.595, 3.754, 6.414], [4.734, 10.472, 7.597], [0.808, 2.04, 5.47], [7.074, 10.194, 0.348], [9.001, 8.348, 1.639], [7.587, 9.454, 4.899], [1.668, 1.655, 1.976], [9.086, 5.035, 8.076], [5.191, 8.648, 5.379], [6.498, 7.301, 3.398], [5.307, 9.981, 2.714], [0.11, 4.645, 5.876]], "Si": [[3.359, 9.604, 7.806], [10.53, 5.446, 7.417], [1.403, 3.538, 5.407]], "Zr": [[7.659, 1.534, 0.095], [5.936, 3.732, 2.201], [2.853, 10.42, 2.313], [6.536, 9.259, 6.905], [0.21, 0.64, 7.574], [7.87, 5.473, 9.865], [0.896, 5.889, 0.02], [9.439, 8.259, 5.442], [2.216, 8.39, 4.707], [1.44, 9.427, 9.83], [10.336, 3.201, 9.714], [2.856, 2.077, 0.055], [4.583, 6.9, 9.394], [8.01, 3.141, 7.346]]}}, "structure_relaxed_by_dft": {"cubic_cell_side_angstrom": 10.6, "positions_angstrom": {"Al": [[8.755, 2.161, 3.304], [4.312, 7.091, 6.303], [7.692, 8.444, 0.49], [2.884, 6.943, 1.93], [0.429, 0.539, 4.538], [5.415, 4.86, 7.206], [6.398, 3.268, 5.176], [0.019, 8.324, 2.241], [5.862, 6.607, 1.858], [5.736, 1.341, 7.727], [3.415, 4.706, 1.011], [8.578, 4.469, 1.887], [6.98, 5.984, 4.657], [4.001, 5.108, 4.32], [9.146, 4.711, 4.662], [2.691, 4.458, 7.976], [9.598, 8.123, 8.542], [5.347, 9.735, 0.908], [0.073, 0.688, 1.581], [1.027, 3.425, 2.495], [6.081, 8.922, 3.889], [5.181, 3.441, 9.56], [8.24, 0.465, 5.577]], "N": [[6.978, 5.284, 1.134], [1.021, 9.71, 1.315], [9.65, 4.834, 0.35], [7.811, 2.068, 4.88], [5.386, 5.705, 5.532], [9.879, 0.761, 3.165], [1.712, 3.958, 0.849], [3.758, 0.176, 0.527], [7.736, 4.522, 5.924], [4.562, 3.317, 0.719], [5.772, 3.005, 6.954], [7.326, 0.569, 7.217], [3.828, 5.837, 7.729], [5.805, 7.912, 0.561], [5.991, 5.017, 9.013], [9.862, 3.791, 3.145], [4.214, 5.651, 2.483], [9.984, 10.378, 5.89], [3.061, 6.318, 0.16], [0.997, 4.845, 8.604], [7.564, 2.535, 1.833], [2.035, 10.524, 8.007], [0.351, 8.296, 4.093]], "O": [[3.048, 8.467, 6.639], [8.339, 7.5, 9.695], [1.152, 1.652, 9.664], [5.474, 7.819, 7.786], [3.1, 8.424, 2.814], [9.657, 1.479, 0.344], [9.97, 2.461, 7.784], [4.999, 3.472, 4.051], [8.338, 8.401, 7.253], [8.733, 6.516, 4.669], [0.493, 7.666, 9.607], [3.485, 3.209, 8.973], [8.147, 3.133, 9.479], [10.433, 7.069, 7.097], [7.444, 4.653, 3.495], [10.155, 9.834, 8.874], [3.351, 8.688, 9.194], [2.108, 10.484, 4.307], [1.072, 6.881, 1.852], [3.004, 6.52, 4.92], [5.88, 1.799, 9.454], [2.012, 3.97, 3.905], [2.6, 3.782, 6.374], [4.748, 10.447, 7.568], [0.802, 2.065, 5.426], [7.054, 10.16, 0.333], [8.987, 8.331, 1.638], [7.562, 9.459, 4.878], [1.659, 1.658, 1.989], [9.1, 5.011, 8.094], [5.175, 8.593, 5.348], [6.475, 7.273, 3.383], [5.302, 9.954, 2.692], [0.113, 4.661, 5.867]], "Si": [[3.368, 9.587, 7.787], [10.526, 5.444, 7.417], [1.398, 3.56, 5.378]], "Zr": [[7.633, 1.522, 0.087], [5.906, 3.701, 2.212], [2.839, 10.416, 2.329], [6.53, 9.236, 6.884], [0.234, 0.649, 7.546], [7.841, 5.467, 9.828], [0.868, 5.891, 0.018], [9.43, 8.252, 5.42], [2.235, 8.385, 4.714], [1.451, 9.46, 9.831], [10.318, 3.184, 9.7], [2.844, 2.056, 0.043], [4.545, 6.892, 9.383], [8.042, 3.101, 7.25]]}}, "run_times": ["melt and quench on the learned potential PET-MAD-S 1.6 (with VASP's single points, to correct its pressure), 6 runs (97 to 104 atoms): 5,590 to 6,799 s each on 4 vCPUs (AMD EPYC).", "r²SCAN+rVV10 relaxation in VASP, 6 runs (97 to 104 atoms): 190 to 548 s each on 16 vCPUs (AMD EPYC, Intel Xeon).", "r²SCAN response to a field in VASP, 4 runs (99 to 104 atoms): 505 to 2,165 s each on 16 vCPUs (AMD EPYC, Intel Xeon).", "r²SCAN+rVV10 force constants in VASP, 4 runs (99 to 104 atoms): 330 to 906 s each on 16 vCPUs (AMD EPYC).", "r²SCAN+rVV10 elastic constants in VASP, 6 runs (97 to 104 atoms): 503 to 933 s each on 16 vCPUs (AMD EPYC, Intel Xeon).", "HSE06 levels in VASP, 4 runs (99 to 104 atoms): 103 to 216 s each on 16 vCPUs (Intel Xeon).", "r²SCAN optical spectrum in VASP, 4 runs (99 to 104 atoms): 215 to 546 s each on 16 vCPUs (AMD EPYC, Intel Xeon)."]}